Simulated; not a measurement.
{"series": "H that leaves one passivated site, to end on a nearby anion (at H189, a dangling bond on Si, backed by three O) in a stack of SiO₂ on the polar faces of 4H-SiC, by the charge", "what_changes": "the charge", "about": "These values are gathered from the members' own records, and the series may have further members that aren't given here. A pair of members is compared in the methods that have both. The methods disagree on it if two put it in opposite orders, each by more than any stated margin, and it's otherwise too close to tell if one is within that margin. Signs are counted likewise. A percentage is null where the mean size is within the margin. Agreement between methods doesn't show that they're right.", "quantities": [{"quantity": "the reverse barrier, in eV", "methods_and_checks": [{"for": ["no added charge"], "about": "Plane-wave PAW DFT, with waves that fade out about a cutoff of 510 eV and end at 561, the one k-point (¼, ¼, ¼) and 0.01 eV of Gaussian smearing. A learned potential proposed each route, and r²SCAN and HSE06 each relaxed its ends and its elastic band, unless a member's note says otherwise. The other hybrids are single points on HSE06's path, and the other functionals on r²SCAN's. Each member has its own lowest route, so the partner atoms can differ, as well as what the series changes. A route has a start and an end. Each is this route's own local minimum, with the reactants or the products side by side, and their lowest form can lie well under it. Against 10 measured activation energies of H₂'s reaction with dangling bonds and of the H's loss, with zero-point terms, HSE06 was 0.35 eV off on average (16% of their size). That missed our marks, but beat predicting no change between like cases. The others' mean misses were: HISS 0.36 eV (17%), r²SCAN 0.39 eV (18%). At the Si and Ge of a channel, its barriers counted from H₂ in the gas were on average 0.33 eV too low (21%), and its energies to free an H atom 0.48 eV too high (18%). Some of the measured barriers count from H₂ dissolved in the oxide, which could move that first error by 0.1 eV (6%) either way. Those are all in Si, SiGe, SiC or SiO₂, and no other material's, passivant's or step's energy was checked."}, {"for": ["+1"], "about": "Plane-wave PAW DFT, with waves that fade out about a cutoff of 510 eV and end at 561, the one k-point (¼, ¼, ¼) and 0.01 eV of Gaussian smearing. A learned potential proposed each route, and r²SCAN and HSE06 each relaxed its ends and its elastic band, unless a member's note says otherwise. The other hybrids are single points on HSE06's path, and the other functionals on r²SCAN's. Each member has its own lowest route, so the partner atoms can differ, as well as what the series changes. A route has a start and an end. Each is this route's own local minimum, with the reactants or the products side by side, and their lowest form can lie well under it. Against 10 measured activation energies of H₂'s reaction with dangling bonds and of the H's loss, with zero-point terms, HSE06 was 0.35 eV off on average (16% of their size). That missed our marks, but beat predicting no change between like cases. The others' mean misses were: HISS 0.36 eV (17%), r²SCAN 0.39 eV (18%). At the Si and Ge of a channel, its barriers counted from H₂ in the gas were on average 0.33 eV too low (21%), and its energies to free an H atom 0.48 eV too high (18%). Some of the measured barriers count from H₂ dissolved in the oxide, which could move that first error by 0.1 eV (6%) either way. Those are all in Si, SiGe, SiC or SiO₂, and no other material's, passivant's or step's energy was checked. For SiO₂ on the polar faces of 4H-SiC, the HSE06 barrier for holes from 4H-SiC into amorphous SiO₂, at its (0001) face, is 0.64 eV (23%) under the median of 4 laboratories' measurements, which span 1.1 eV. For SiO₂ on the polar faces of 4H-SiC, the HSE06 barrier for electrons from the valence edge of 4H-SiC into amorphous SiO₂, at its (0001) face, is 0.72 eV (12%) under one laboratory's measurement."}], "members": [{"member": "no added charge", "note": "It breaks Si188–O224 and Si188–H283. It forms O224–H283.", "HSE06": 1.41, "HISS": 1.49, "r²SCAN": 1.24, "RPBE": 1.36}, {"member": "+1", "note": "It breaks Si188–H283. It forms O248–H283. In r²SCAN another route's end, with the products placed otherwise, lies 0.41 eV under this one's, so the barrier from there is that much higher.", "HSE06": 0.65, "HISS": 0.77, "r²SCAN": 0.5}], "agreement": {"margin": 0.05, "all methods": {"on_each_member's_sign": {"agree": 2, "disagree": 0}, "on_each_pair's_order": {"agree": 1, "disagree": 0}}, "HISS against HSE06": {"on_each_member's_sign": {"agree": 2, "disagree": 0}, "on_each_pair's_order": {"agree": 1, "disagree": 0}, "mean_difference": 0.1, "mean_absolute_difference_as_percent_of_the_mean_size": 9.7, "mean_absolute_difference_in_changes_between_members_as_percent_of_their_mean_size": 5.3}, "r²SCAN against HSE06": {"on_each_member's_sign": {"agree": 2, "disagree": 0}, "on_each_pair's_order": {"agree": 1, "disagree": 0}, "mean_difference": -0.16, "mean_absolute_difference_as_percent_of_the_mean_size": 15.5, "mean_absolute_difference_in_changes_between_members_as_percent_of_their_mean_size": 2.6}}}, {"quantity": "the top's height over the separated reactants, with the site neutral, any molecule in the gas and any carrier at the band edge of 4H-SiC, in eV", "methods_and_checks": [{"for": ["no added charge"], "about": "Plane-wave PAW DFT, with waves that fade out about a cutoff of 510 eV and end at 561, the one k-point (¼, ¼, ¼) and 0.01 eV of Gaussian smearing. A learned potential proposed each route, and r²SCAN and HSE06 each relaxed its ends and its elastic band, unless a member's note says otherwise. The other hybrids are single points on HSE06's path, and the other functionals on r²SCAN's. Each member has its own lowest route, so the partner atoms can differ, as well as what the series changes. A route has a start and an end. Each is this route's own local minimum, with the reactants or the products side by side, and their lowest form can lie well under it. Against 10 measured activation energies of H₂'s reaction with dangling bonds and of the H's loss, with zero-point terms, HSE06 was 0.35 eV off on average (16% of their size). That missed our marks, but beat predicting no change between like cases. The others' mean misses were: HISS 0.36 eV (17%), r²SCAN 0.39 eV (18%). At the Si and Ge of a channel, its barriers counted from H₂ in the gas were on average 0.33 eV too low (21%), and its energies to free an H atom 0.48 eV too high (18%). Some of the measured barriers count from H₂ dissolved in the oxide, which could move that first error by 0.1 eV (6%) either way. Those are all in Si, SiGe, SiC or SiO₂, and no other material's, passivant's or step's energy was checked."}, {"for": ["+1"], "about": "Plane-wave PAW DFT, with waves that fade out about a cutoff of 510 eV and end at 561, the one k-point (¼, ¼, ¼) and 0.01 eV of Gaussian smearing. A learned potential proposed each route, and r²SCAN and HSE06 each relaxed its ends and its elastic band, unless a member's note says otherwise. The other hybrids are single points on HSE06's path, and the other functionals on r²SCAN's. Each member has its own lowest route, so the partner atoms can differ, as well as what the series changes. A route has a start and an end. Each is this route's own local minimum, with the reactants or the products side by side, and their lowest form can lie well under it. Against 10 measured activation energies of H₂'s reaction with dangling bonds and of the H's loss, with zero-point terms, HSE06 was 0.35 eV off on average (16% of their size). That missed our marks, but beat predicting no change between like cases. The others' mean misses were: HISS 0.36 eV (17%), r²SCAN 0.39 eV (18%). At the Si and Ge of a channel, its barriers counted from H₂ in the gas were on average 0.33 eV too low (21%), and its energies to free an H atom 0.48 eV too high (18%). Some of the measured barriers count from H₂ dissolved in the oxide, which could move that first error by 0.1 eV (6%) either way. Those are all in Si, SiGe, SiC or SiO₂, and no other material's, passivant's or step's energy was checked. For SiO₂ on the polar faces of 4H-SiC, the HSE06 barrier for holes from 4H-SiC into amorphous SiO₂, at its (0001) face, is 0.64 eV (23%) under the median of 4 laboratories' measurements, which span 1.1 eV. For SiO₂ on the polar faces of 4H-SiC, the HSE06 barrier for electrons from the valence edge of 4H-SiC into amorphous SiO₂, at its (0001) face, is 0.72 eV (12%) under one laboratory's measurement."}], "members": [{"member": "no added charge", "note": "It breaks Si188–O224 and Si188–H283. It forms O224–H283.", "HSE06": 3.69, "HISS": 4.01, "r²SCAN": 3.64, "RPBE": 3.33}, {"member": "+1", "note": "It breaks Si188–H283. It forms O248–H283. In r²SCAN another route's end, with the products placed otherwise, lies 0.41 eV under this one's, so the barrier from there is that much higher.", "HSE06": 2.54, "HISS": 2.46, "r²SCAN": 2.84}], "agreement": {"margin": 0.05, "all methods": {"on_each_member's_sign": {"agree": 2, "disagree": 0}, "on_each_pair's_order": {"agree": 1, "disagree": 0}}, "HISS against HSE06": {"on_each_member's_sign": {"agree": 2, "disagree": 0}, "on_each_pair's_order": {"agree": 1, "disagree": 0}, "mean_difference": 0.12, "mean_absolute_difference_as_percent_of_the_mean_size": 6.4, "mean_absolute_difference_in_changes_between_members_as_percent_of_their_mean_size": 34.8}, "r²SCAN against HSE06": {"on_each_member's_sign": {"agree": 2, "disagree": 0}, "on_each_pair's_order": {"agree": 1, "disagree": 0}, "mean_difference": 0.125, "mean_absolute_difference_as_percent_of_the_mean_size": 5.6, "mean_absolute_difference_in_changes_between_members_as_percent_of_their_mean_size": 30.4}}}]}